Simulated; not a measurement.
{"formula": "Ca8In2Ge", "space_group": "C2/m", "property": "relaxed structure and formation energy", "method": {"name": "r²SCAN", "program": "dft", "known_error": "On alloys and other crystals with few anions or none in our tests, it missed measured formation enthalpies by 0.05 eV per atom and volumes by 1.5% on average. Its competing phases and elements may have used any of our builds. Put on one zero, their energies agreed within 0.13 meV per atom in nine of ten, but about one magnetic run in fifty ended in another state."}, "notes": ["A learned potential took the relaxation's first steps, and DFT finished it. No distortion of lower symmetry was looked for, except any that an order of spins or orbitals brings, so the crystal may be unstable against one.", "The hull is built from a list of measured and predicted phases of these elements, in the same method. Most of those were relaxed by a learned potential and then loosely by DFT, which in a few left the potential's cell as it was.", "The states at the Fermi level are averaged over about 0.1 eV.", "A label such as Ca1 counts that element's sites, in the structure's order.", "The formation energy is relative to fcc Ca, tetragonal In and diamond Ge.", "Our list of phases has no other structure of this formula, so none was compared."], "caution": "Some of these results are doubtful; see the notes after them.", "values": {"formation_energy_eV_per_atom": -0.44, "energy_above_hull_meV_per_atom": 39, "cohesive_energy_eV_per_atom": 2.74, "band_gap_eV": 0.0, "states_at_fermi_level_per_eV_per_atom": 0.38, "unenhanced_sommerfeld_coefficient_mJ_per_K2_per_mol_of_atoms": 0.89, "density_g_per_cm3": 2.92, "volume_Å3_per_atom": 32.22, "magnetic_order": "ferromagnetic", "kind_of_order_is_decided_in_this_method": false, "net_moment_μB_per_formula_unit": 1.81, "dimensions_of_bonding": 3, "is_polar": false, "nearest_neighbours_Å": {"Ca–Ge": 3.06, "Ca–In": 3.2}, "neighbours": {"Ca1": "1 Ge at 3.06 Å, 2 In at 3.39 Å and 6 Ca at 3.51 to 3.77 Å", "Ca2": "1 Ge at 3.11 Å, 3 In (1 at 3.31 and 2 at 3.39 Å) and 6 Ca at 3.61 to 3.64 Å", "Ca3": "3 In (1 at 3.20 and 2 at 3.46 Å) and 10 Ca at 3.56 to 4.18 Å", "Ca4": "2 Ge at 3.22 Å, 1 In at 3.23 Å and 8 Ca at 3.50 to 4.18 Å", "In": "9 Ca at 3.20 to 3.46 Å", "Ge": "8 Ca (2 at 3.06, 2 at 3.11 and 4 at 3.22 Å) [cube]"}, "lowest_mixture_of_other_formulas": [{"formula": "Ca8In3", "space_group": "P-1", "share_of_atoms": 0.667, "formation_energy_eV_per_atom": -0.423, "structure_is_from": "the Materials Project"}, {"formula": "Ca2Ge", "space_group": "Pnma", "share_of_atoms": 0.273, "formation_energy_eV_per_atom": -0.723, "structure_is_from": "the Materials Project"}, {"formula": "Ca", "share_of_atoms": 0.061}], "energy_above_that_mixture_meV_per_atom": 39}, "structure": {"cell": {"a": 18.906, "b": 5.411, "c": 7.38, "beta": 110.15}, "sites": [["Ca", "4i", 0.0957, 0, 0.4287], ["Ca", "4i", 0.1574, 0, 0.9522], ["Ca", "4i", 0.2919, 0, 0.7028], ["Ca", "4i", 0.4786, 0, 0.2125], ["In", "4i", 0.323, 0, 0.3035], ["Ge", "2a", 0, 0, 0]], "relaxed_in": "r²SCAN", "before_relaxation": {"source": "a guess, made by putting other elements into a known structure and scaling its cell", "space_group": "C2/m", "cell": {"a": 18.589, "b": 5.391, "c": 7.627, "beta": 111.56}, "sites": [["Ca", "4i", 0.099, 0, 0.4473], ["Ca", "4i", 0.166, 0, 0.9465], ["Ca", "4i", 0.303, 0, 0.7125], ["Ca", "4i", 0.4766, 0, 0.2239], ["In", "4i", 0.3206, 0, 0.3123], ["Ge", "2a", 0, 0, 0]]}}, "notes_on_the_results": {"notes": ["The magnetic order is undecided, since a rougher run with opposed spins, which are slight within the atomic spheres, ended near or below parallel spins and wasn't followed up. DFT often gives a metal weak moments that the real one lacks, so this one's may not be real."]}, "run_times": {"relaxation_and_ground_state": ["The learned potential PET-MAD, first guess at the structure, which DFT may not use (11 atoms): 21 s on 4 vCPUs (AMD EPYC).", "r²SCAN single point, 2 runs (11 atoms): 25 s (120 k-points, light settings) and 34 s (36 k-points, spin-polarised) on 4 vCPUs (Intel Xeon).", "r²SCAN single point, 11 runs: from 16 s (11 atoms, 120 k-points, spin-polarised, light settings) to 54 s (11 atoms, 243 k-points, spin-polarised) on 16 vCPUs (Intel Xeon), summing to 5.2 min.", "r²SCAN relaxation, 2 runs (11 atoms, 135 k-points, 4 steps): 21 s and 49 s (spin-polarised) on 16 vCPUs (Intel Xeon).", "r²SCAN single point with band energies, 2 runs (11 atoms, 243 k-points, spin-polarised): 36 s (bands at 30 k-points) and 67 s (bands at 164 k-points) on 16 vCPUs (Intel Xeon).", "Together these used 2.2 vCPU-hours."]}}